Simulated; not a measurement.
{"formula": "BeSe", "space_group": "P6_3mc", "property": "phonon spectrum", "method": {"name": "harmonic phonons by finite displacements in r²SCAN", "program": "The DFT code for the forces and phonopy 4.13 for the interpolation, with our own scripts for the force constants and sums", "known_error": "In our tests of r²SCAN on insulators without moments, the highest optical frequency at Γ, without any longitudinal shift, was typically 1.3% from the measured one (91 crystals) and the entropy at 298 K 1.2% (62), with nine in ten within about 6 and 4%, but one soft polar mode was 30% too low."}, "notes": ["The force constants are from frozen waves at 12 distinct wavevectors, on a superlattice that is at least 14 Å across.", "The LO–TO splitting is from Born charges and ε∞ found by perturbation theory with r²SCAN.", "The optical frequencies at Γ are without the shift of the longitudinal modes.", "The sums over the modes are given whether or not the crystal survives to each temperature, and leave out anharmonicity and thermal expansion.", "An instability between the calculated wavevectors could be missed, as could a weak one to a uniform strain.", "The Debye temperature is that of a Debye spectrum with the same mean frequency, and can lie far from the usual one, which rests on the sound waves.", "The dispersion's lines are in the reciprocal axes of the conventional cell, and run from Γ up to the wave that doubles the primitive cell. A point with * is interpolated, which is least sure for the lowest branches, and can make a real mode imaginary. At ζ = 0 the longitudinal modes have their shift for that direction.", "The remaining notes are on the crystal's structure and ground state.", "The gap in r²SCAN is typically 20 to 30% too narrow, by our tests."], "structure": {"cell": {"a": 3.64, "c": 6.004}, "sites": [["Be", "2b", "1/3", "2/3", 0], ["Se", "2b", "1/3", "2/3", 0.3738]], "relaxed_in": "r²SCAN", "starting_structure": "a calculated one from the Alexandria database"}, "values": {"has_imaginary_modes": false, "highest_frequency_cm-1": 592, "optical_frequencies_at_gamma_cm-1": [102, 102, 225, 472, 472, 492, 498, 498, 561], "highest_longitudinal_frequency_at_gamma_cm-1": 573, "frequencies_at_zone_boundary_cm-1": {"A": [78, 78, 78, 78, 163, 163, 485, 485, 485, 485, 567, 567], "M": [102, 139, 143, 181, 199, 211, 444, 455, 478, 483, 552, 565], "L": [127, 127, 135, 135, 220, 220, 454, 454, 460, 460, 590, 590]}, "dispersion_cm-1": {"(ζ, 0, 0)": {"ζ = 0": [0, 0, 0, 102, 102, 225, 472, 472, 492, 498, 561, 571], "ζ = 1/8*": [44, 44, 79, 111, 128, 221, 464, 476, 488, 495, 547, 571], "ζ = 1/4": [79, 85, 129, 143, 171, 210, 454, 465, 485, 487, 534, 573], "ζ = 3/8*": [98, 121, 140, 184, 189, 205, 447, 455, 479, 482, 542, 572], "ζ = 1/2": [102, 139, 143, 181, 199, 211, 444, 455, 478, 483, 552, 565]}, "(ζ, ζ, 0)": {"ζ = 0": [0, 0, 0, 102, 102, 225, 472, 472, 492, 498, 561, 571], "ζ = 1/6*": [97, 105, 140, 156, 174, 206, 455, 459, 479, 504, 527, 557], "ζ = 1/4": [136, 144, 168, 181, 187, 197, 451, 461, 473, 499, 519, 535], "ζ = 1/3*": [163, 163, 164, 188, 188, 194, 450, 467, 467, 494, 516, 516], "ζ = 1/2": [102, 139, 143, 181, 199, 211, 444, 455, 478, 483, 552, 565]}, "(0, 0, ζ)": {"ζ = 0": [0, 0, 0, 102, 102, 225, 472, 472, 498, 498, 561, 573], "ζ = 1/8*": [23, 23, 46, 100, 100, 221, 473, 473, 497, 497, 562, 573], "ζ = 1/4": [44, 44, 89, 96, 96, 209, 476, 476, 494, 494, 563, 571], "ζ = 3/8*": [63, 63, 89, 89, 129, 190, 480, 480, 490, 490, 565, 569], "ζ = 1/2": [78, 78, 78, 78, 163, 163, 485, 485, 485, 485, 567, 567]}}, "density_of_states": {"bin_width_cm-1": 40, "percent_of_modes": [0, 2, 9, 18, 12, 9, 0, 0, 0, 0, 0, 26, 8, 8, 9]}, "mean_frequency_cm-1": 325, "mean_frequency_by_element_cm-1": {"Be": 478, "Se": 171}, "debye_temperature_of_the_mean_frequency_K": 623, "widest_gap_cm-1": 219, "branch_groups": [{"branches": 6, "range_cm-1": [0, 225], "kinetic_energy_percent": {"Se": 94}}, {"branches": 4, "range_cm-1": [444, 504], "kinetic_energy_percent": {"Be": 92}}, {"branches": 2, "range_cm-1": [516, 592], "kinetic_energy_percent": {"Be": 98}}], "zero_point_energy_meV_per_atom": 60.4, "vibrational_free_energy_meV_per_atom": {"50 K": 60, "100 K": 58, "200 K": 48, "298 K": 30, "600 K": -63, "1000 K": -243}, "vibrational_entropy_J_per_K_mol_atoms": {"50 K": 1.4, "100 K": 5.7, "200 K": 14.3, "298 K": 21.4, "600 K": 36.7, "1000 K": 49.0}, "isochoric_heat_capacity_J_per_K_mol_atoms": {"50 K": 3.6, "100 K": 9.0, "200 K": 16.0, "298 K": 19.8, "600 K": 23.4, "1000 K": 24.4}, "isochoric_specific_heat_at_298_K_J_per_g_K": 0.449, "mean_on_site_force_constant_N_per_m": {"Be": 126, "Se": 171}, "rms_displacement_along_one_axis_at_298_K_Å": {"Be": 0.09, "Se": 0.074}, "rms_displacement_along_one_axis_at_0_K_Å": {"Be": 0.067, "Se": 0.038}, "rms_displacement_by_axis_at_298_K_Å": {"Be": {"c": 0.09, "perpendicular to c": 0.09}, "Se": {"c": 0.072, "perpendicular to c": 0.075}}}, "measured": ["Measured on BeSe (F-43m): highest zone-centre phonon 501 cm⁻¹ (film, Raman scattering)."], "ground_state": {"method": "r²SCAN", "program": "dft", "energy_above_hull_meV_per_atom": 7, "magnetic_order": "none"}, "notes_on_the_results": {"notes": ["The zone's boundary is listed only where a wave doubles the cell. The softest mode there has 91% of its kinetic energy on Se, and moves the atoms mostly perpendicular to c.", "The remaining notes are on the crystal's structure and ground state.", "The crystal lies 7 meV per atom above another structure of this formula, one from the Materials Project in space group F-43m."]}, "run_times": {"this_property": ["r²SCAN single point, 49 runs: from 6 s (4 atoms, 192 k-points) to 28 s (16 atoms, 48 k-points) on 4 vCPUs (AMD EPYC), summing to 15 min.", "r²SCAN DFPT permittivity and Born charges with their ground state (4 atoms, 196 k-points, further k-points of its own for the field's response): 13 s on 4 vCPUs (AMD EPYC).", "phonopy, phonon spectrum and thermal properties from given force constants (4 atoms): 2 s on 4 vCPUs (AMD EPYC).", "phonopy, phonon density of states from given force constants (4 atoms): 2 s on 4 vCPUs (AMD EPYC).", "phonopy, phonon dispersion from given force constants (4 atoms): 2 s on 4 vCPUs (AMD EPYC).", "Together these used 63 vCPU-minutes."]}}